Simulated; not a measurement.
{"formula": "ZrVAs", "space_group": "P2_1/m", "property": "relaxed structure and formation energy", "method": {"name": "r²SCAN", "program": "dft", "known_error": "On magnetic metals in our tests, it missed measured formation enthalpies by 0.08 eV per atom and volumes by 2% on average. Its competing phases and elements may have used any of our builds. Put on one zero, their energies agreed within 0.13 meV per atom in nine of ten, but about one magnetic run in fifty ended in another state."}, "notes": ["A learned potential took the relaxation's first steps, and DFT finished it. No distortion of lower symmetry was looked for, except any that an order of spins or orbitals brings, so the crystal may be unstable against one.", "The hull is built from a list of measured and predicted phases of these elements, in the same method. Most of those were relaxed by a learned potential and then loosely by DFT, which in a few left the potential's cell as it was.", "In our tests the cohesive energies of 22 transition metals missed by 0.4 eV per atom on average, and a compound carries its elements' errors in proportion.", "The states at the Fermi level are averaged over about 0.1 eV.", "A label such as Zr1 counts that element's sites, in the structure's order.", "The formation energy is relative to ω-Zr (lower in r²SCAN than its usual form), bcc V and black As (not its usual form)."], "caution": "Some of these results are doubtful; see the notes after them.", "structure": {"cell": {"a": 6.955, "b": 3.596, "c": 12.033, "beta": 89.8}, "sites": [["Zr", "2e", 0.0409, 0.25, 0.3826], ["Zr", "2e", 0.1473, 0.25, 0.0873], ["Zr", "2e", 0.5408, 0.25, 0.2803], ["V", "2e", 0.1291, 0.25, 0.7966], ["V", "2e", 0.5069, 0.25, 0.9176], ["V", "2e", 0.6264, 0.25, 0.5409], ["As", "2e", 0.2559, 0.25, 0.5902], ["As", "2e", 0.7471, 0.25, 0.078], ["As", "2e", 0.7567, 0.25, 0.7491]], "relaxed_in": "r²SCAN", "before_relaxation": {"source": "a calculated one from the Alexandria database", "space_group": "P2_1/m", "cell": {"a": 6.978, "b": 3.59, "c": 12.038, "beta": 90.09}, "sites": [["Zr", "2e", 0.0423, 0.25, 0.3816], ["Zr", "2e", 0.1463, 0.25, 0.0893], ["Zr", "2e", 0.544, 0.25, 0.2796], ["V", "2e", 0.1305, 0.25, 0.7959], ["V", "2e", 0.505, 0.25, 0.9212], ["V", "2e", 0.622, 0.25, 0.5388], ["As", "2e", 0.2549, 0.25, 0.5894], ["As", "2e", 0.7492, 0.25, 0.0778], ["As", "2e", 0.7542, 0.25, 0.7483]]}}, "values": {"formation_energy_eV_per_atom": -0.954, "energy_above_hull_meV_per_atom": 26, "cohesive_energy_eV_per_atom": 5.36, "band_gap_eV": 0.0, "states_at_fermi_level_per_eV_per_atom": 0.23, "unenhanced_sommerfeld_coefficient_mJ_per_K2_per_mol_of_atoms": 0.54, "density_g_per_cm3": 7.19, "volume_Å3_per_atom": 16.72, "magnetic_order": "antiferromagnetic", "kind_of_order_is_decided_in_this_method": true, "net_moment_μB_per_formula_unit": 0.0, "dimensions_of_bonding": 3, "is_polar": false, "nearest_neighbours_Å": {"V–As": 2.5, "Zr–As": 2.75}, "neighbours": {"Zr1": "5 As (2 at 2.76, 2 at 2.78 and 1 at 2.92 Å), 5 V (2 at 3.05, 2 at 3.07 and 1 at 3.45 Å) and 7 Zr at 3.40 to 3.69 Å", "Zr2": "5 As (2 at 2.75, 2 at 2.78 and 1 at 2.79 Å), 6 V at 2.98 to 3.50 Å and 6 Zr (2 at 3.45, 3 at 3.60 and 1 at 3.63 Å)", "Zr3": "5 As (2 at 2.76, 2 at 2.77 and 1 at 2.82 Å), 7 V at 3.00 to 3.19 Å and 5 Zr (3 at 3.60, 1 at 3.68 and 1 at 3.69 Å)", "V1": "4 As (2 at 2.50, 1 at 2.63 and 1 at 2.65 Å), 7 Zr (6 at 2.98 to 3.06 and 1 at 3.50 Å) and 1 V at 3.01 Å [VAs₄ tetrahedron, angles 92 to 118°]", "V2": "4 As (2 at 2.52, 1 at 2.56 and 1 at 2.67 Å), 3 V (2 at 2.68 and 1 at 3.01 Å) and 5 Zr (4 at 3.00 and 1 at 3.22 Å) [VAs₄ tetrahedron, angles 91 to 118°]", "V3": "4 As (2 at 2.53, 1 at 2.64 and 1 at 2.67 Å), 2 V at 2.70 Å and 6 Zr at 3.03 to 3.45 Å [VAs₄ tetrahedron, angles 91 to 118°]", "As1": "4 V (2 at 2.53, 1 at 2.63 and 1 at 2.64 Å) and 5 Zr (2 at 2.76, 2 at 2.77 and 1 at 2.92 Å)", "As2": "5 V (2 at 2.50, 2 at 2.52 and 1 at 2.56 Å) and 4 Zr (2 at 2.78, 1 at 2.79 and 1 at 2.82 Å)", "As3": "3 V (1 at 2.65 and 2 at 2.67 Å) and 6 Zr (2 at 2.75, 2 at 2.76 and 2 at 2.78 Å)"}, "lowest_mixture_of_other_formulas": [{"formula": "Zr3As2", "space_group": "Pnma", "share_of_atoms": 0.556, "formation_energy_eV_per_atom": -1.201, "structure_is_from": "the Materials Project"}, {"formula": "V3As", "space_group": "Pm-3n", "share_of_atoms": 0.444, "formation_energy_eV_per_atom": -0.527, "structure_is_from": "the Materials Project"}], "energy_above_that_mixture_meV_per_atom": -52}, "notes_on_the_results": {"notes": ["Through its 5 As, Zr1 shares edges with 7 Zr and 5 V, and corners with 8 Zr (Zr–As–Zr 135 to 138°) and 8 V. Through its 5 As, Zr2 shares edges with 6 Zr and 6 V, and corners with 7 Zr (Zr–As–Zr 118 to 139°) and 9 V. Through its 5 As, Zr3 shares edges with 5 Zr and 7 V, and corners with 11 Zr (Zr–As–Zr 118 to 139°) and 5 V. Through its 4 As, V1 shares edges with 7 Zr and 1 V, and corners with 5 Zr and 11 V (V–As–V 92 to 138°). Through its 4 As, V2 shares edges with 5 Zr and 3 V, and corners with 8 Zr and 8 V (V–As–V 91 to 138°). Through its 4 As, V3 shares edges with 6 Zr and 2 V, and corners with 9 Zr and 7 V (V–As–V 91 to 134°).", "The crystal lies 26 meV per atom above another structure of this formula, one from our own calculations in space group I4/mmm. That structure has a formation energy of −0.979 eV per atom and 16.8 Å³ per atom, and is listed with 6 atoms in its primitive cell. On its own mesh of k-points, that structure's gap is zero in r²SCAN (a full calculation may find another magnetic order, and a gap that differs by about 1 eV).", "Only some starts reach its moments, and DFT often gives such a metal moments that the real one lacks, so this one's may not be real.", "It has no gap, as the valence and conduction bands overlap, by at least 0.32 eV."]}, "run_times": {"relaxation_and_ground_state": ["The learned potential PET-OMat, first guess at the structure, which DFT may not use (18 atoms): 13 s on 4 vCPUs (AMD EPYC).", "r²SCAN single point, 2 runs (18 atoms, 36 k-points, spin-polarised): 55 to 57 s each on 4 vCPUs (Intel Xeon).", "r²SCAN single point, 22 runs: from 9 s (18 atoms, 120 k-points, light settings) to 7.6 min (72 atoms, 36 k-points, spin-polarised, light settings) on 16 vCPUs, summing to 31 min.", "r²SCAN relaxation, 3 runs (18 atoms, 128 k-points, 6 steps): from 26 s to 1.8 min (spin-polarised) on 16 vCPUs (Intel Xeon), summing to 2.7 min.", "r²SCAN single point with band energies, 3 runs (18 atoms, 280 k-points, spin-polarised): from 2.0 min (bands at 15 k-points) to 3.8 min (bands at 211 k-points) on 16 vCPUs, summing to 7.9 min.", "Together these used 11 vCPU-hours."]}}